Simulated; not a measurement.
{"formula": "AgIn2PSe2", "space_group": "I-4m2", "property": "point defect", "of": {"defect": "Ag vacancy"}, "method": {"name": "r²SCAN+rVV10 supercell at one k-point, searched from several starting structures in PBEsol, corrected for its size, and set against HSE06's band edges", "program": "VASP 6.6.1, with our DFT code for the band edges and the permittivity, and pydefect 0.10.1 for the correction", "known_error": "This sort of defect wasn't checked systematically, but donors' levels deeper than 0.1 eV were 0.4 eV from measured ones on average, and anion vacancies' 0.6 eV; formation energies were 0.5 eV off for Schottky and Frenkel pairs, nearly all in halides, and a like calculation of neutral oxygen vacancies was 0.8 eV off."}, "notes": ["Charges from +1 to −1 were calculated, in a supercell of 54 atoms whose images lie 12.5 Å apart. There, at one mean-value k-point, away from Γ, VASP relaxed eight defect structures with PBEsol, and then, with r²SCAN+rVV10, the best at each charge that the defect held. A relaxation stops, often at its first step in the second functional, once it is predicted to gain under 4 meV more in the first or 8 meV in the second, and that gain is counted. One that runs out of steps may have up to 50 meV left. The size correction (after Kumagai and Oba) uses a static permittivity of 10.1 to 11.3 by axis, from our DFT code's perturbation theory with r²SCAN. That functional gives this crystal a direct gap of only 0.37 eV, so the permittivity is a rough one, from a coarse k-mesh that avoids the points of high symmetry.", "Only the nearest neighbours are listed, so longer bonds may be left out.", "The remaining notes are on the crystal's structure and ground state.", "r²SCAN+rVV10 puts Cu's and Ag's filled d levels too high, so such a compound's gap is typically 0.6 to 1.1 eV too narrow, and can close."], "structure": {"cell": {"a": 4.18, "c": 18.456}, "sites": [["Ag", "2a", 0, 0, 0], ["In", "4e", 0, 0, 0.3289], ["P", "2c", 0, 0.5, 0.25], ["Se", "4f", 0, 0.5, 0.5865]], "relaxed_in": "r²SCAN+rVV10", "starting_structure": "a calculated one, made by putting other elements into a structure from the Materials Project or the Crystallography Open Database and relaxing it with the learned potential PET-OMat"}, "values": {"host_band_gap_eV": 0.86, "stable_charges": [0, -1], "transition_levels": [{"charges": "0/-1", "above_valence_band_eV": 0.06, "below_conduction_band_eV": 0.8, "kind": "shallow acceptor"}], "formation_energy_with_fermi_level_at_valence_band_top_eV": {"+1": 1.5, "0": 0.95, "-1": 1.01}, "formation_energy_with_fermi_level_in_mid_gap_eV": 0.58, "growth_for_these_energies": {"favours_the_defect": "most", "chemical_potentials_from_elements_at_0_K_eV": {"Ag": 0.0}, "in_equilibrium_with": ["the phases into which the crystal would decompose, in its place", "elemental Ag"]}}, "ground_state": {"method": "r²SCAN+rVV10", "program": "our DFT code", "energy_above_hull_meV_per_atom": 16, "magnetic_order": "none"}, "notes_on_the_results": {"notes": ["Aligned by the mean electrostatic potential, HSE06's valence-band top lies 0.34 eV below r²SCAN+rVV10's, and its conduction-band bottom 0.20 eV above r²SCAN+rVV10's, whose gap is 0.31 eV with the supercell's settings. Unless it is said below, a deep level stays put while those edges move, so its depth changes by that edge's shift.", "The level (0/−1) is shallow: no deeper state of its hole was found by a search that began in PBEsol, and a hydrogen-like model with a calculated band mass of 0.53 free-electron masses binds it by roughly 0.06 eV. No positive state was found to be stable in the gap (though the crossing (+1/−1) lies only 0.24 eV inside the valence band).", "At a charge of −1, its 4 nearest Se (at first 2.63 Å away) move about 0.25 Å inwards.", "At a charge of +1 it or the atoms near it can rearrange, but the best such structure that was found misses being stable by 0.54 eV where it comes nearest: one Se atom nearby moves 1.1 Å towards the site, and then has 1 Se at 2.45 Å and 2 In at 2.80 Å, while one other Se atom moves 0.6 Å towards the site.", "These energies put the crystal 16 meV per atom above its competing phases of other formulas, which is within the functional's error, so it is taken as level with them, which narrows the chemical potentials' range or fixes them."]}, "run_times": {"this_property": ["Our DFT code, r²SCAN single point, 2 runs (6 atoms): 8 s (64 k-points) and 12 s (243 k-points) on 4 vCPUs (AMD EPYC).", "Our DFT code, r²SCAN single point with band energies, 4 runs (6 atoms): from 8 s (147 k-points, bands at 4 k-points) to 20 s (144 k-points, bands at 92 k-points) on 4 vCPUs (AMD EPYC), summing to 49 s.", "Our DFT code, HSE06 single point, 2 runs (6 atoms, 147 k-points): 35 to 42 s each on 16 vCPUs (AMD EPYC).", "Our DFT code, r²SCAN DFPT permittivity and Born charges with their ground state (6 atoms, 64 k-points): 3.1 min on 4 vCPUs (AMD EPYC).", "Our DFT code, r²SCAN DFPT Γ-point phonons with their ground state (6 atoms, 64 k-points): 12 min on 4 vCPUs (AMD EPYC).", "pydefect, finite-size charge corrections, 9 runs: 2 to 3 s each on 4 vCPUs (AMD EPYC), summing to 19 s.", "Its runs, timed or not, include those on the perfect crystal, and any on an element, but not those behind its hull of competing phases."]}}